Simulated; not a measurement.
{"formula": "La3Au2In", "space_group": "P4/mmm", "property": "Mössbauer parameters", "of": {"nucleus": "197Au"}, "method": {"name": "r²SCAN", "program": "dft", "known_error": "Those of linear gold(I) were 11 to 38% too small, and those of square-planar gold(III) up to 1.9 mm/s off, most of all where the measured one is near zero."}, "notes": ["Spin–orbit coupling is left out, which can move the gradients at and beside Au and In. In our tests it moved some heavy elements' by next to nothing, and Bi's in Bi₂Se₃ by over half.", "The line was fitted to shifts from −1.47 to +2.45 mm/s, so one outside that range may be further off."], "structure": {"cell": {"a": 3.783, "c": 11.804}, "sites": [["La", "1a", 0, 0, 0], ["La", "2g", 0, 0, 0.3175], ["Au", "2h", 0.5, 0.5, 0.159], ["In", "1d", 0.5, 0.5, 0.5]], "relaxed_in": "r²SCAN", "starting_structure": "a calculated one from the Alexandria database"}, "values": {"sites": {"Au": {"isomer_shift_mm_per_s": null, "quadrupole_splitting_mm_per_s": 0.19, "Vzz_1e21_V_per_m2": 1.83, "asymmetry": 0, "Vzz_axis": "along c"}}}, "ground_state": {"method": "r²SCAN", "program": "dft", "energy_above_hull_meV_per_atom": 50, "magnetic_order": "none"}, "notes_on_the_results": {"notes": ["The parameters are for atoms at rest. Velocities are for the γ ray of 77.3 keV. The splitting has the sign of eQVzz, for the ground level's tabulated quadrupole moment Q of +547 mb (Stone, IAEA, INDC(NDS)-0833, 2021).", "At Au the isomer shift comes out as +6.74 mm/s.", "At Au, a coarser mesh of k-points changes the quadrupole splitting by 0.01 mm/s.", "By Löwdin's projections in the DFT code, Au's d orbitals hold 9.60 electrons, and dxy + dx²−y² − (dxz + dyz)/2 − dz² is −0.01, with z along the axis of Vzz. These counts move charge from anions to cations, so they compare only between sites with like neighbours, and to about 0.03 electron. A positive imbalance makes Vzz more positive, but uneven p orbitals, which aren't counted, often outweigh it.", "The isomer shift is against a source in Pt, from the density at the nucleus by a straight line that is fitted to the measured shifts of 12 sites. It misses those by nearly a fifth of their range, so the shift isn't given as a value."]}, "run_times": {"this_property": ["r²SCAN single point with electric field gradients (6 atoms, 2,250 k-points): 72 s on 4 vCPUs (Intel Xeon).", "r²SCAN single point with electric field gradients on a coarser k-mesh as a check (6 atoms, 1,152 k-points): 34 s on 4 vCPUs (Intel Xeon).", "r²SCAN single point (6 atoms, 486 k-points): 20 s on 4 vCPUs (AMD EPYC).", "Together these used 8.4 vCPU-minutes."]}}